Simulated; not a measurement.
{"material": "amorphous Hf₅₄Al₂₃Sr₂₃ oxide", "nominal_atomic_percent": {"Al": 8.66, "Hf": 20.34, "O": 62.34, "Sr": 8.66}, "how_its_cells_were_made": "The learned potential PET-MAD-S 1.6 cooled 6 melts of about 99 atoms (starting temperature 4300 to 4500 K) at 94 to 99 K/ps, with its pressure corrected to DFT's, to 45% of their starting temperature, and then to 300 K in a few ps. VASP, in r²SCAN+rVV10 without spin, then relaxed each glass's atoms and volume at 0 K. Springs kept the hot anions from pairing. So fast a quench leaves more disorder than a real glass has, and the composition may really crystallise or unmix.", "cell": "Number 2 of 6. One cell's values scatter about the glass's.", "atoms_in_the_cell": {"Al": 8, "Hf": 20, "O": 60, "Sr": 8}, "structure": {"method": "A learned potential's quench, last relaxed in r²SCAN+rVV10 by our DFT code.", "cubic_cell_side_angstrom": 10.945, "positions_angstrom": {"Al": [[5.49, 0.02, 9.38], [10.24, 1.07, 5.87], [3.32, 5.56, 6.79], [2.61, 0.02, 8.82], [4.53, 9.33, 0.33], [5.62, 3.49, 3.35], [4.8, 8.76, 3.45], [1.09, 7.28, 7.63]], "Hf": [[1.8, 8.29, 2.25], [5.91, 2.33, 0.69], [8.5, 1.28, 2.71], [10.84, 5.16, 2.9], [7.82, 9.2, 9.15], [7.62, 6.68, 4.06], [7.5, 9.64, 1.58], [2.95, 4.5, 1.06], [8.2, 4.5, 1.16], [8.9, 3.42, 5.09], [2.92, 6.77, 9.94], [0.13, 2.99, 0.41], [2.38, 10.36, 5.45], [6.82, 5.43, 9.43], [8.94, 6.57, 7.2], [10.65, 9.97, 7.71], [10.55, 10.52, 0.06], [3.9, 3.2, 9.19], [4.32, 6.01, 4.18], [6.14, 4.21, 6.24]], "O": [[1.06, 7.32, 9.39], [7.07, 7.32, 8.41], [9.89, 2.57, 6.68], [0.83, 0.47, 6.44], [10.85, 6.04, 7.22], [2.83, 1.03, 4.51], [1.7, 3.98, 10.41], [7.75, 6.14, 0.11], [10.17, 2.65, 9.73], [8.02, 5.16, 5.82], [6.19, 5.09, 4.12], [9.48, 10.64, 1.84], [0.3, 7.04, 3.0], [2.93, 4.1, 7.58], [1.44, 9.55, 3.79], [3.99, 4.52, 2.84], [7.44, 2.7, 3.78], [10.75, 4.19, 4.62], [5.53, 9.15, 1.9], [3.9, 10.59, 10.03], [2.33, 6.48, 0.93], [9.26, 10.74, 9.19], [8.64, 7.61, 5.48], [5.63, 4.15, 8.21], [7.3, 2.61, 6.34], [3.52, 7.55, 3.19], [4.31, 9.72, 4.83], [6.35, 4.0, 1.78], [0.87, 8.71, 6.65], [5.82, 7.59, 4.3], [5.57, 1.76, 9.55], [0.7, 1.1, 0.78], [7.22, 0.89, 1.04], [0.97, 10.45, 9.27], [6.43, 10.3, 8.06], [2.64, 5.59, 5.18], [4.35, 7.99, 10.16], [8.42, 5.02, 8.44], [8.13, 8.02, 2.67], [2.69, 1.75, 8.72], [5.12, 1.9, 2.58], [0.48, 8.96, 0.83], [9.51, 8.28, 8.26], [8.7, 9.01, 0.01], [9.83, 1.54, 4.25], [9.3, 2.76, 1.54], [8.76, 5.2, 3.09], [4.86, 3.22, 5.07], [3.13, 9.55, 1.41], [4.1, 5.13, 10.19], [1.39, 3.81, 2.22], [10.27, 4.97, 0.91], [3.25, 10.23, 7.34], [4.94, 5.99, 6.28], [7.44, 10.65, 3.45], [9.34, 10.59, 6.32], [6.28, 9.83, 10.57], [7.22, 3.61, 10.48], [3.9, 2.78, 0.36], [2.87, 6.93, 7.74]], "Sr": [[10.16, 7.1, 10.85], [2.22, 3.25, 4.78], [5.76, 0.86, 4.92], [0.55, 3.7, 8.1], [2.82, 0.89, 2.06], [9.87, 9.23, 4.1], [5.0, 8.46, 7.03], [8.13, 2.13, 8.6]]}}, "density": {"method": "The volume that VASP's r²SCAN+rVV10 gave after the learned potential's quench.", "known_error": "It was 4% from the measured density (root mean square) in 45 oxide glasses and dense films.", "g_per_cm3": 6.9}, "thermal_conductivity": {"method": "Calculated by the harmonic theory of Allen and Feldman, in r²SCAN+rVV10 without spin, by our plane-wave PAW DFT code. That relaxed the cell's atoms again at its volume, to 0.003 eV/Å, and found its force constants by perturbation theory, at 500 eV and Γ. They were interpolated to 4×4×4 wavevectors, with the long-ranged forces of the Born charges. A mode's diffusivity sums its couplings to the others by the heat flux, and we gave that sum's delta function a Gaussian's standard deviation of 1.2 meV, which is four spacings of the lower half of the modes. The modes have Bose–Einstein statistics, and the structure is frozen at every temperature. Anharmonicity, the long free paths of sound waves, any electrons' heat and a film's interfaces are left out.", "known_error": "It usually reads low, and it failed its check on films. For about 55 bulk oxide glasses at room temperature, it gave a median 0.8 of the measured value, and 0.65 to 1.1 for eight in ten. About a quarter of those were measured as diffusivities, which we multiplied by our own heat capacities. For 19 oxide and nitride films the median was 0.8 too, but that range was 0.5 to 1.6, and it predicted the changes between one laboratory's films no better than assuming none. In–Zn and In–Ga–Zn oxides read 0.45 to 0.75, and no oxide of Hf or Zr could be checked. Other temperatures are nearly unchecked, and the cold values can be much lower still, as Si₃N₄'s was at 100 K.", "cautions": ["Some of these results are doubtful; see the notes after them."], "at_300_k_w_per_m_k": 0.695, "along_x_y_and_z_at_300_k_w_per_m_k": [0.715, 0.67, 0.7], "by_temperature_w_per_m_k": {"100 K": 0.365, "150 K": 0.487, "200 K": 0.579, "250 K": 0.646, "300 K": 0.695, "400 K": 0.756, "500 K": 0.791, "600 K": 0.812}, "notes_on_the_results": {"cautions": ["In this cell, some interpolated modes away from Γ are imaginary, and are left out."]}}, "dielectric_response": {"method": "Perturbation theory in r²SCAN+rVV10 by our DFT code, on a shifted 2×2×2 mesh, with the ions' part from the harmonic modes at Γ. One soft mode can dominate that part in a cell.", "known_error": "These weren't themselves checked against measurements. In 356 oxide cells both constants were a median 2% above those of a method in VASP, whose static constant erred by about 25% against measured oxides. That one was 1.6 to 1.8 times too high for five of nine films with much La or Zr, and only 0.4 to 0.6 of the four highest measured constants, those of Nb₂O₅, SrTa₂O₆, LaLuO₃ and a bismuth borate.", "electronic_dielectric_constant": 3.58, "static_dielectric_constant": 14.9, "mean_born_charges_e": {"Al": 2.78, "Hf": 4.58, "O": -2.24, "Sr": 2.58}}, "run_times": ["r²SCAN+rVV10 relaxation, perturbation theory with a field and Allen–Feldman sums in our DFT code (96 atoms): 651 s on 16 vCPUs (AMD EPYC)."]}